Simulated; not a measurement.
{"film": "hydrogenated amorphous carbon (a-C:H) with 36% H", "guest": "Re", "charge": "0", "method": "Plane-wave PAW DFT in our DFT code, at Γ, in fixed periodic cells with one added atom of the guest. Many starts were proposed by a learned potential, and r²SCAN found every structure here, with a cutoff of 330 eV, coarse grids and a held total spin. Energies are single points at those structures, with a free spin and the program's search for lower electronic states, in r²SCAN, r²SCAN+rVV10 and PBEsol at 570 eV, and in HSE06 and DD-PBE0 at 510 eV. (The cutoffs are smooth, and the program's warnings quote their upper ends, 10% higher.) Another method may prefer another site, spin or path than r²SCAN's. DD-PBE0 is PBE0 with 1/ε∞ of exact exchange, here 0.27. A full shell with a wide gap was tested for a magnetic state only in r²SCAN. There is no spin–orbit coupling, and no thermal or zero-point term. A cell's highest filled and lowest empty Kohn–Sham levels are given where they lie at the guest, shifted for its images, which can put them outside the gap.", "cells": "The film is modelled by 5 periodic cells, with no surface, which were chosen from 12 for a low energy and a wide gap. Each was built from chosen groups, with no dangling bond, by Wooten, Winer and Weaire's bond switching on our own rough springs, at a chosen 1.75 g/cm³, so its chemistry is assumed, and a deposited film has more defects. The learned potential PET-MAD-S 1.6 then relaxed each, with or without a brief anneal, and kept whichever of 20 or more local disturbances lowered it, and r²SCAN+rVV10 relaxed it to zero stress. This record uses 2 of them.", "check_against_measurements": "This film and charge haven't been checked. In the method's main check, which it missed, singly charged ions' barriers in SiO₂ and As₂Se₃ were about a quarter too low. Six looser comparisons were from 56% too low to 31% too high, and four disputed or doubtful measurements were missed by factors of 2 to 9.", "known_errors": "Cells' barriers scatter by a median 21% of their mean. A missed chain leaves a barrier too high, and a missed site too low. Searched twice as hard from another seed, 11 barriers under 2.8 eV moved by a mean of 7% (37% at worst). Higher ones are usually too high: 11 moved by a mean of 12% (39% at worst), mostly downwards. The RPA, at r²SCAN's structures, differed from 113 full shells' barriers by a mean of 4%, and VASP's r²SCAN from 14 barriers by 1%. In cells four times as large, 9 barriers at charge +1 moved by a mean of 1.4%, and 3 other saddles weren't found again. Real films have rarer and deeper traps, and other defects, than a few small cells do.", "film_alone": {"atoms_in_a_cell": {"C": 96, "H": 54}, "density_g_per_cm3": 1.75, "r²SCAN_permittivity_at_Γ_as_a_median_of_three_cells": {"static": 3.82, "optical": 3.73}, "gap_at_Γ_eV": {"r²SCAN": 2.42, "r²SCAN+rVV10": 2.41, "PBEsol": 2.22, "HSE06": 3.15, "DD-PBE0": 4.03}}, "definitions": "A cell's barrier is the highest top on the lowest chain of hops found that takes the guest from its lowest site to a site at least 10 Å away, and counts from the lowest site. The search, in r²SCAN, pulled the guest from the low sites in many directions, ran elastic bands between some of them, converged the saddles that mattered, and relaxed to both sides of each. The other methods were run only at the first site and r²SCAN's one or two highest tops, so they can miss their own highest. It's that atom's own barrier, with no field and no other defect. The charge is the whole cell's, and the barrier has no correction for its images. The film's strain energy is that of its atoms as they stand, with the guest taken away, over the untouched film. Its lasting change compares the last site with the first, each emptied and relaxed. Two of the film's atoms count as bonded up to 0.33 Å over their covalent radii's sum, unless both are Si, Ge, B or P and they share two or more N, O or C neighbours. A bond is listed as broken or made only if their distance also changes by over 0.5 Å, and a metal's contacts with metals, Si or Ge aren't listed.", "this_charge's_mean_energy_over_the_stablest_at_mid-gap_eV": {"r²SCAN": 0.0, "HSE06": 0.0}, "mean_barrier_eV": {"r²SCAN": 4.24, "r²SCAN+rVV10": 4.22, "PBEsol": 4.08, "HSE06": 4.36, "DD-PBE0": 4.38}, "methods_spread_percent_of_r²SCAN's": 7, "methods_agree_on_the_cells'_order": true, "rates": {"about": "log₁₀ of the rate a second of such a move, from each method's mean barrier, with an assumed prefactor of 10¹³ a second, no field, and the film and the charge unchanged. An error of 0.2 eV is 1.5 powers of ten at 400 °C.", "100 °C": {"r²SCAN": -44.3, "r²SCAN+rVV10": -44.0, "PBEsol": -42.1, "HSE06": -45.9, "DD-PBE0": -46.2, "r²SCAN's_slowest_and_fastest_cells": [-51.4, -37.1]}, "400 °C": {"r²SCAN": -18.7, "r²SCAN+rVV10": -18.6, "PBEsol": -17.5, "HSE06": -19.6, "DD-PBE0": -19.8, "r²SCAN's_slowest_and_fastest_cells": [-22.7, -14.8]}}, "by_cell": {"cell 1": {"search": "7 paths that a learned potential proposed, 242 pulls (58 of them drawing together atoms of the film that had lost a bond) and 13 bands met 188 sites and 33 converged saddles, in 13,690 force calls, of which the last 7,147 gained little or nothing.", "barrier_eV": {"r²SCAN": 3.71, "r²SCAN+rVV10": 3.69, "PBEsol": 3.42, "HSE06": 3.78, "DD-PBE0": 3.79, "r²SCAN in VASP 6.6.1": 3.72}, "r²SCAN": {"lowest_site": {"film's_bonds_changed": {"broken": {"C–H": 2}}, "neighbours_Å": "H 1.66, H 1.68, C 1.92, C 2.14, C 2.21, C 2.78", "guest's_Bader_charge_e": 1.25, "cell's_moment_μB": 1.0, "guest's_Hirshfeld_moment_μB": 0.89, "lowest_empty_level": {"over_the_film's_valence_edge_eV": 1.4, "share_on_the_guest": 0.52}, "film's_strain_energy_eV": 7.55, "atoms_within_3.6_Å_of_the_guest_xyz": "H 0.70 -1.50 -0.06; H 1.54 0.09 -0.67; C -1.10 0.24 -1.55; C -1.43 0.56 1.49; C -1.47 -0.88 1.41; C -1.60 1.44 -0.92; C -1.73 1.54 0.49; H -0.46 -1.96 -1.77; C 1.21 0.90 2.34; H 1.60 1.69 1.71; H 0.68 -2.18 1.97; H -2.93 -1.30 -0.18; C 1.89 -0.23 2.65; H -1.68 2.38 -1.48; C -2.83 -1.39 0.90; C -1.44 -0.46 -2.93; H 1.32 0.75 -2.95; C -1.37 1.16 2.87; C -0.57 -1.77 -2.83; C -1.19 -1.64 2.76; H 0.44 -1.52 -3.14; H 1.97 -0.93 -2.77; H 1.22 -3.32 0.39; C 0.12 1.14 3.39"}, "highest_top": {"distance_from_the_lowest_site_Å": 4.5, "film's_bonds_changed_since_then": {"broken": {"C–H": 1}, "made": {"C–H": 2}}, "neighbours_Å": "H 1.61, H 1.86, C 2.02, C 2.15, H 2.19, H 2.40, C 2.82", "guest's_Bader_charge_e": 0.8, "cell's_moment_μB": 1.0, "guest's_Hirshfeld_moment_μB": 0.2, "highest_filled_level": {"over_the_film's_valence_edge_eV": 0.73, "share_on_the_guest": 0.28}, "lowest_empty_level": {"over_the_film's_valence_edge_eV": 1.62, "share_on_the_guest": 0.14}, "film's_strain_energy_eV": 4.84, "atoms_within_3.6_Å_of_the_guest_xyz": "H -1.14 1.12 -0.25; H 0.97 1.55 0.34; C 1.36 -0.45 -1.42; C 0.26 0.15 -2.13; H 1.44 -0.91 1.37; H -0.18 0.51 2.34; H 1.34 -1.52 -1.39; H 0.29 -2.52 -0.16; C 2.09 1.34 0.64; C -1.16 -1.81 -1.82; H -1.22 2.48 -1.00; C -2.31 -1.56 -1.09; H -1.43 2.21 1.45; C 1.43 -0.97 2.48; C -0.63 -0.85 -2.87; C 0.28 -0.16 3.11; C 2.77 0.08 -1.49; C 3.00 0.96 -0.29; H -1.75 -2.29 1.30; C 0.67 1.36 -2.86; C -3.11 -0.45 -1.44; H 0.53 3.21 1.37; C 0.02 -3.52 -0.51"}, "hops": [{"top_eV": 2.54, "neighbours_at_the_top_Å": "H 1.64, H 1.65, C 1.90, H 2.11, C 2.20, C 2.30, C 2.34", "next_site_eV": 1.03, "neighbours_there_Å": "H 1.65, H 1.66, H 1.67, C 1.91, C 2.18, C 2.29, C 2.33", "guest_moves_Å": 0.1, "film's_largest_move_Å": 3.0, "lesser_sites_passed": 1}, {"top_eV": 3.38, "neighbours_at_the_top_Å": "H 1.67, H 1.68, H 1.72, C 1.90", "next_site_eV": 1.07, "neighbours_there_Å": "H 1.66, C 1.94, C 2.16, C 2.18, C 2.20, C 2.27, C 2.35", "guest_moves_Å": 3.6, "film's_largest_move_Å": 3.4, "lesser_sites_passed": 10}, {"top_eV": 2.95, "neighbours_at_the_top_Å": "H 1.63, C 2.01, C 2.12, C 2.13, C 2.25, C 2.33, C 2.75", "next_site_eV": 1.3, "neighbours_there_Å": "H 1.65, C 2.08, C 2.09, C 2.13, H 2.13, H 2.37, C 2.43", "guest_moves_Å": 2.1, "film's_largest_move_Å": 4.0, "lesser_sites_passed": 3}, {"top_eV": 3.71, "neighbours_at_the_top_Å": "H 1.61, H 1.86, C 2.02, C 2.15, H 2.19, H 2.40, C 2.82", "next_site_eV": 1.72, "neighbours_there_Å": "H 1.69, C 2.00, C 2.11, C 2.14, C 2.17, C 2.37", "guest_moves_Å": 2.3, "film's_largest_move_Å": 2.0, "lesser_sites_passed": 7}, {"top_eV": 3.48, "neighbours_at_the_top_Å": "H 1.86, C 2.02, C 2.14, C 2.24, C 2.27", "next_site_eV": 1.67, "neighbours_there_Å": "C 2.06, C 2.11, C 2.11, C 2.13, C 2.27, C 2.28", "guest_moves_Å": 3.4, "film's_largest_move_Å": 1.6, "lesser_sites_passed": 7}, {"top_eV": 3.03, "neighbours_at_the_top_Å": "C 2.02, H 2.04, C 2.12, H 2.25", "next_site_eV": 2.82, "neighbours_there_Å": "C 2.06, C 2.09, H 2.23, H 2.31", "guest_moves_Å": 3.3, "film's_largest_move_Å": 0.9, "lesser_sites_passed": 2}], "film's_bonds_changed_at_the_end": {"made": {"C–H": 2}}, "lasting_change_in_the_film_eV": -2.82}}, "cell 2": {"search": "12 paths that a learned potential proposed, 396 pulls (128 of them drawing together atoms of the film that had lost a bond) and 14 bands met 267 sites and 61 converged saddles, in 22,724 force calls, of which the last 7,524 gained little or nothing.", "barrier_eV": {"r²SCAN": 4.77, "r²SCAN+rVV10": 4.75, "PBEsol": 4.73, "HSE06": 4.94, "DD-PBE0": 4.97}, "r²SCAN": {"lowest_site": {"film's_bonds_changed": {"broken": {"C–C": 2, "C–H": 1}, "made": {"C–H": 1}}, "neighbours_Å": "C 2.08, C 2.13, C 2.13, C 2.18, C 2.22, C 2.23, C 2.29, C 2.30, C 2.33", "guest's_Bader_charge_e": 1.19, "cell's_moment_μB": 1.0, "guest's_Hirshfeld_moment_μB": 0.01, "film's_strain_energy_eV": 4.09, "atoms_within_3.6_Å_of_the_guest_xyz": "C -0.27 2.05 -0.23; C -1.90 -0.79 -0.53; C 0.09 1.49 -1.52; C -0.99 -1.18 -1.54; C 0.93 1.93 0.58; C -1.42 1.63 0.51; C 1.47 1.08 -1.39; C 1.33 0.07 1.88; C 0.37 -0.96 2.09; C -0.92 -0.51 2.32; H -2.05 -1.57 0.20; C -0.12 -2.29 -1.25; H 1.20 -2.35 0.82; H -1.03 -0.78 -2.55; C 1.07 1.64 2.08; H -0.52 1.46 -2.41; C 2.12 2.01 -0.37; H -0.96 0.47 2.74; C 0.62 -2.43 1.74; H 2.01 0.66 -2.22; H 1.25 -0.82 -2.82; C -3.15 0.05 -0.65; C -2.88 1.46 0.03; H 3.06 -0.85 -0.78; C -1.40 2.35 1.84; C -2.10 -1.29 2.41; C -0.72 -3.12 1.29; C 2.80 -0.15 2.06; C -0.19 2.13 2.75; C -0.66 -3.43 -0.27"}, "highest_top": {"distance_from_the_lowest_site_Å": 2.9, "film's_bonds_changed_since_then": {"broken": {"C–H": 2}, "made": {"C–C": 2, "C–H": 1}}, "neighbours_Å": "H 1.65, H 1.87, H 1.94, C 2.17, C 2.21, C 2.74", "guest's_Bader_charge_e": 0.97, "cell's_moment_μB": 1.0, "guest's_Hirshfeld_moment_μB": 1.22, "highest_filled_level": {"over_the_film's_valence_edge_eV": 0.73, "share_on_the_guest": 0.34}, "lowest_empty_level": {"over_the_film's_valence_edge_eV": 1.75, "share_on_the_guest": 0.41}, "film's_strain_energy_eV": 4.89, "atoms_within_3.6_Å_of_the_guest_xyz": "H 1.33 -0.97 -0.11; H 0.11 -1.86 -0.16; H 1.06 1.57 -0.41; C -1.96 -0.30 -0.88; C -1.31 -0.11 1.78; H 2.10 0.49 0.74; C 1.96 1.49 0.29; C -0.50 -2.59 0.56; C 0.93 -0.10 -2.58; C -1.59 1.37 1.88; C -1.52 -0.64 -2.29; H -0.63 1.28 -2.45; C -0.51 -1.08 2.69; H 1.14 -1.16 -2.46; C -0.51 0.30 -2.93; C -2.70 0.94 -0.95; C -0.22 -2.24 2.03; C -2.71 -1.37 0.06; H 1.04 1.02 2.77; C -1.82 -2.58 -0.11; C 1.90 0.84 -2.45; C -2.67 -0.90 1.58; C -0.64 2.29 2.27; C 1.78 2.49 1.36; C 0.81 2.06 2.51"}, "hops": [{"top_eV": 1.73, "neighbours_at_the_top_Å": "H 1.81, C 2.11, C 2.15, C 2.16, C 2.21, C 2.22, C 2.25, C 2.34, C 2.37", "next_site_eV": 0.9, "neighbours_there_Å": "H 1.63, C 2.11, C 2.12, C 2.14, C 2.17, C 2.22, C 2.24", "guest_moves_Å": 0.9, "film's_largest_move_Å": 1.5, "lesser_sites_passed": 2}, {"top_eV": 4.77, "neighbours_at_the_top_Å": "H 1.65, H 1.87, H 1.94, C 2.17, C 2.21, C 2.74", "next_site_eV": 2.46, "neighbours_there_Å": "H 1.62, H 1.68, H 1.99, C 2.11, C 2.12, C 2.19, C 2.29", "guest_moves_Å": 3.1, "film's_largest_move_Å": 3.2, "lesser_sites_passed": 1}, {"top_eV": 3.4, "top_is": "the highest point of a pull or a band, as no saddle converged", "neighbours_at_the_top_Å": "H 1.65, H 1.70, C 2.13, C 2.32, C 2.34", "next_site_eV": 2.02, "neighbours_there_Å": "H 1.64, H 1.72, C 2.10, C 2.12, C 2.12, C 2.23, H 2.39", "guest_moves_Å": 3.0, "film's_largest_move_Å": 2.0, "lesser_sites_passed": 1}, {"top_eV": 3.43, "neighbours_at_the_top_Å": "H 1.65, H 1.71, H 1.81, H 1.91, C 2.11, C 2.15, C 2.21, C 2.34", "next_site_eV": 2.85, "neighbours_there_Å": "H 1.63, H 1.65, H 1.69, H 1.92, C 2.21, C 2.21, C 2.22, C 2.35", "guest_moves_Å": 0.7, "film's_largest_move_Å": 1.9, "lesser_sites_passed": 2}, {"top_eV": 4.47, "top_is": "the highest point of a pull or a band, as no saddle converged", "neighbours_at_the_top_Å": "H 1.63, H 1.64, H 1.65, C 2.03, H 2.13", "next_site_eV": 3.94, "neighbours_there_Å": "H 1.60, H 1.61, H 1.62, H 2.07, C 2.26, C 2.27", "guest_moves_Å": 3.1, "film's_largest_move_Å": 2.4, "lesser_sites_passed": 1}, {"top_eV": 4.55, "neighbours_at_the_top_Å": "H 1.61, H 1.62, H 1.62, H 1.92, C 2.11, C 2.21, H 2.24, C 2.81", "next_site_eV": 3.3, "neighbours_there_Å": "H 1.62, H 1.64, H 1.82, C 2.16, C 2.19, H 2.22, C 2.37", "guest_moves_Å": 1.3, "film's_largest_move_Å": 1.9}], "film's_bonds_changed_at_the_end": {"broken": {"C–H": 4}, "made": {"C–C": 2, "C–H": 2}}, "lasting_change_in_the_film_eV": 0.49}}}, "doubts": ["Some of these results are doubtful; see the notes after them."], "notes_on_the_results": {"doubts": ["At the highest top in cell 2, the program questions the state or energy in PBEsol (changed_orbitals)."]}, "run_times": ["further relaxations at one charge, in r²SCAN at the searches' cutoff, in our DFT code, 2 runs (151 atoms): 151 to 183 s each on one H100.", "a stretch of the search for hops, in r²SCAN at the searches' cutoff, in our DFT code, 4 runs (151 atoms): 749 to 3,194 s each on one H100.", "searches for saddles and their ends with a learned potential, and not DFT, 4 runs (151 atoms): 686 to 905 s each on one shared H100.", "saddles from proposed paths, in r²SCAN at the searches' cutoff, in our DFT code, 2 runs (151 atoms): 401 to 1,029 s each on one H100.", "single points in r²SCAN, with the search for lower states, in our DFT code, 8 runs (150 to 151 atoms): 287 to 721 s each on 8 vCPUs (AMD EPYC 9755).", "single points in r²SCAN, then r²SCAN+rVV10, then PBEsol, with the search for lower states, in our DFT code, 4 runs (151 atoms): 170 to 302 s each on 8 vCPUs (AMD EPYC 9755).", "single points in HSE06, then DD-PBE0, with the search for lower states, in our DFT code, 4 runs (151 atoms): 34 to 58 s each on one H100.", "relaxations of the film with the guest taken out, in r²SCAN at the searches' cutoff, in our DFT code, 2 runs (150 atoms): 294 to 341 s each on 4 vCPUs (AMD EPYC 9755)."]}